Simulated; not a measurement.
{"fragment": "SiF4", "formula": "SiF4", "face": "NiSi(010)", "about": "Part of a network of reactions for the thermal atomic layer deposition of NiSi on itself. The slab was cut from the crystal at rev-vdW-DF2's lattice (a = 5.156, b = 3.364, c = 5.600 Å), and is 6.7 Å thick, with its lowest 40% of atoms held and Ni and Si outermost. In rev-vdW-DF2 its surface energy is 16% above that of the lowest face that was tried, (111), at chemical potentials midway between those of the film's equilibria with its two neighbouring solids. In rev-vdW-DF2's tests of this slab with Cl, CO and an adatom, a finer k-mesh than the energies' moved an energy of adsorption by up to 0.01 eV (0.9%), a wider cell (where the site was the same) by 0.05 eV (3.9%), and more held layers by 0.03 eV (2.3%), where the percentages are of those energies' mean size. Large adsorbates in the wide cell also shift the top atoms sideways, by up to 0.5 Å, which those tests don't cover. ", "method": "Plane-wave PAW DFT. rev-vdW-DF2 made the structures and vibrations, from starts that learned potentials proposed, and r²SCAN+rVV10, optB88-vdW and RPBE are single points on those structures. optB88-vdW is close kin to rev-vdW-DF2, so their agreement shows little, and RPBE has no dispersion, so it binds large fragments too weakly. A star marks what is adsorbed. Each fragment is alone in its cell on a clean face, where a film that grows is crowded and rough. Energies are electronic, with no zero-point energy unless they say so. The slab is Ni40Si40, with its lowest 32 atoms held, in a cell of 1.16 nm² by 25 Å, with a dipole correction. Its k-mesh is 2×2 shifted for structures and 3×3 shifted for energies, which are extrapolated from a Gaussian smearing of 0.2 eV. Each energy had a search for lower electronic states. rev-vdW-DF2's also tested for a magnet, and the other methods have spin only where it found one. Free molecules and solids were relaxed in rev-vdW-DF2 too, in cells and meshes of their own, and each method has one cutoff for them and the slab. Atoms count as bonded within 1.22 times the sum of their covalent radii plus 0.1 Å, and hollows of different stacking aren't told apart. Wavenumbers are with the slab held still, so by the reduced mass the stretch of a bond to one of its atoms is too low, by up to about half where that atom is much the lighter.", "search": "The learned potential PET-MAD relaxed 112 starts, which were made by bringing the free molecule down onto the face, so a form that lies behind a barrier isn't among them. It then tried 96 changes to the lowest. Another learned potential relaxed 144 more starts. DFT relaxed 5 of the proposed structures.", "known_errors": ["Against 9 binding energies of H, O and small molecules on Ru, Rh and Ir, derived from measurements, the mean absolute error was 0.33 eV (29% of the mean size) in rev-vdW-DF2, 0.49 (43%) in r²SCAN+rVV10, 0.33 (29%) in optB88-vdW and 0.29 (25%) in RPBE. In rev-vdW-DF2, all of them were too strong. RPBE's error is mostly that of NH₃ and two alkanes, which it binds too weakly or not at all. In rev-vdW-DF2, 7 differences between them of over 0.2 eV (0.61 on average) were 25% off, and 100% had the right sign. So rev-vdW-DF2 missed our pass mark (0.2 eV and 25%, with differences under 50% off and 85% right in sign). Trends between faces are barely tested. No measured case had a halogen, a precursor or a large ligand, or was on Mo or a compound.", "A random 75 early fragments were searched again, about three times as hard and from another seed. In rev-vdW-DF2 that found a state over 0.1 eV lower (3% of a mean formation energy) in 6 of them, by at most 0.8 eV. The larger ones among them had had about 50 to 65 starts on PET-MAD, where later ones have 112."], "adsorption_energy_eV": {"reaction": "SiF4(g) → SiF4*", "rev-vdW-DF2": -0.2, "r²SCAN+rVV10": -0.27, "optB88-vdW": -0.27, "RPBE": 0.1, "range": "0.37 eV, 176% of their mean size (0.07 eV without RPBE)", "signs": "differ, but only by RPBE's"}, "formation_energy_eV": {"reaction": "4 HF(g) + SiH4(g) → SiF4* + 4 H2(g)", "rev-vdW-DF2": -5.35, "r²SCAN+rVV10": -5.8, "optB88-vdW": -5.63, "RPBE": -4.54, "range": "1.26 eV, 24% of their mean size (0.45 eV without RPBE)", "signs": "agree"}, "desorption": {"about": "Whole, by detailed balance with an ideal gas, assuming that every collision sticks with no barrier, on 15 sites a nm². It may react sooner. The adsorbate's atoms vibrate harmonically on a rigid slab, with imaginary modes and those under 50 cm⁻¹ raised to that, which understates the entropy of what is loosely bound.", "°C": [200, 300, 400], "rev-vdW-DF2_zero_point_change_on_adsorbing_eV": 0.02, "free_energy_of_adsorption_at_10_Pa_eV": {"rev-vdW-DF2": [0.88, 1.08, 1.29], "r²SCAN+rVV10": [0.8, 1.01, 1.22], "optB88-vdW": [0.8, 1.01, 1.21]}, "log10_rate_constant_per_s": {"rev-vdW-DF2": [13.2, 13.4, 13.5], "r²SCAN+rVV10": [12.5, 12.8, 12.9], "optB88-vdW": [12.4, 12.7, 12.9], "range": [0.8, 0.7, 0.6]}, "unbound_at_this_structure_or_too_weakly_bound_for_a_rate_in": ["RPBE"]}, "in_rev-vdW-DF2": {"bonded": "no bond to the slab", "bonds_to_the_slab_Å": "none, and the nearest contact is 3.30 Å", "own_bonds_Å": {"F1–Si2": 1.57, "Si2–F3": 1.57, "Si2–F4": 1.57, "Si2–F5": 1.58}, "bader_charge_e": -0.06, "bader_charges_e": {"F1": -0.83, "Si2": 3.31, "F3": -0.84, "F4": -0.85, "F5": -0.85}, "work_function_eV": {"clean": 5.01, "with_it": 5.0}, "largest_move_of_a_slab_atom_Å": 0.01, "wavenumbers_cm-1": "7 12 19 32 34 39 248 249 356 363 364 751 971 976 981", "structure_Å": "F1 0.00 0.00 5.28; Si2 -0.30 -0.15 3.74; F3 -1.37 -1.28 3.53; F4 -0.85 1.22 3.19; F5 1.04 -0.53 3.00"}, "run_times": ["a search for a fragment's poses with the learned potential PET-MAD (85 atoms): 814 s on 16 vCPUs (Intel Xeon).", "relaxations with a learned potential, and not DFT (85 atoms): 16 s on one shared H100.", "rev-vdW-DF2 relaxation of a slab, 6 runs (80 to 85 atoms): 40 to 507 s each on 16 vCPUs (AMD EPYC, Intel Xeon).", "rev-vdW-DF2 single point on a slab, with a search for lower electronic states, 3 runs (80 to 85 atoms): 38 to 1,984 s each on 16 vCPUs (Intel Xeon).", "r²SCAN+rVV10 single point on a slab, with a search for lower electronic states, 2 runs (80 to 85 atoms): 211 to 477 s each on 16 vCPUs (AMD EPYC, Intel Xeon).", "optB88-vdW single point on a slab, with a search for lower electronic states, 2 runs (80 to 85 atoms): 35 to 51 s each on 16 vCPUs (AMD EPYC).", "RPBE single point on a slab, with a search for lower electronic states, 2 runs (80 to 85 atoms): 28 to 47 s each on 16 vCPUs (AMD EPYC, Intel Xeon).", "rev-vdW-DF2 force constants of an adsorbate by finite differences in the DFT code (85 atoms): 1,055 s on 16 vCPUs (Intel Xeon)."]}